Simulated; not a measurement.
{"formula": "Cd2Si2AsP3", "space_group": "C2", "property": "Pockels effect", "method": {"name": "r²SCAN perturbation theory for χ⁽²⁾, the Raman tensors, the Born charges and the vibrations at Γ, in a clamped cell at 0 K and at low optical frequency", "program": "The DFT code, with our own scripts for combining those by Veithen, Gonze and Ghosez's formula", "known_error": "In our tests on ten bulk crystals with gaps over 1.5 eV in r²SCAN, a main entry was typically 16% from the measured one and 0.6 to 1.3 times it, but three or four times off against films of AlN and GaN, and other entries were rougher."}, "notes": ["r is in Voigt's notation, with x along a, y along b and z normal to both. Symmetry gives the entries that aren't listed, and all change sign in the inverted crystal.", "Each largest value is over all polarisations of the light and directions of the field. The field's sense, which isn't given, is the one that makes r positive, and its parts' signs follow that.", "A field E changes the refractive index n by −n³rE/2.", "The electrons' and the ions' parts are given for the six largest entries only.", "The remaining notes are on the crystal's structure and ground state.", "The gap in r²SCAN is typically 20 to 30% too narrow, by our tests."], "structure": {"cell": {"a": 12.007, "b": 5.73, "c": 5.77, "beta": 118.15}, "sites": [["Cd", "4c", 0.1289, 0, 0.8713], ["Si", "4c", 0.1271, 0.4871, 0.3822], ["As", "2a", 0, 0.7016, 0], ["P", "2b", 0, 0.2861, 0.5], ["P", "4c", 0.2497, 0.2394, 0.2969]], "relaxed_in": "r²SCAN", "starting_structure": "a calculated one from the Open Quantum Materials Database"}, "values": {"largest_r_pm_per_V": 4.07, "largest_n3r_pm_per_V": 129, "largest_n3r_over_the_permittivity_along_the_field_pm_per_V": 10.3, "of_the_largest_r": {"light_polarised": "at θ = 39° from z and φ = 66° from x", "field": "at θ = 40° from z and φ = 66° from x", "electrons_part_pm_per_V": 4.01, "ions_part_pm_per_V": 0.06, "clamped_permittivity_along_the_field": 12.5, "vibrations_that_give_most": [{"frequency_cm-1": 137, "part_pm_per_V": -0.09, "kinetic_energy": "35% on Cd, 25% on Si, 20% on As and 20% on P"}, {"frequency_cm-1": 101, "part_pm_per_V": 0.08, "kinetic_energy": "41% on Cd, 24% on Si, 21% on As and 13% on P"}, {"frequency_cm-1": 272, "part_pm_per_V": 0.06, "kinetic_energy": "85% on P and 12% on Cd"}]}, "r_pm_per_V": {"r32": -2.84, "r43": -2.8, "r12": 2.76, "r61": 2.74, "r41": -2.09, "r52": -2.08, "r63": -2.05, "r22": -0.14}, "electrons_parts_pm_per_V": {"r32": -2.82, "r43": -2.81, "r12": 2.73, "r61": 2.69, "r41": -1.96, "r52": -2.03}, "ions_parts_pm_per_V": {"r32": -0.02, "r43": 0.01, "r12": 0.04, "r61": 0.05, "r41": -0.13, "r52": -0.06}, "refractive_indices_for_light_polarised": {"at θ = 72° from z and φ = 0° from x": 3.135, "along b": 3.175, "at θ = 18° from z and φ = 180° from x": 3.183}}, "ground_state": {"method": "r²SCAN", "program": "dft", "energy_above_hull_meV_per_atom": 3, "magnetic_order": "none"}, "notes_on_the_results": {"notes": ["The electrons' response keeps r²SCAN's own gap, which is about 1.5 eV on its k-mesh, though a mesh can miss the band edges. The cell is clamped, as above its acoustic resonances, so the part that a piezoelectric strain adds is left out.", "The product n³r is largest for about the same light and field as r.", "The ratio of n³r to the clamped permittivity along the field is largest for about the same light and field as r."]}, "run_times": {"this_property": ["r²SCAN DFPT Raman tensors and χ⁽²⁾ with their ground state (8 atoms, 4×4×4 k-mesh, 7×7×7 k-mesh for the density and further k-points of its own for the field's response): 5.8 min on 16 vCPUs (AMD EPYC).", "r²SCAN DFPT Γ-point phonons, permittivity and Born charges with their ground state (8 atoms, 96 k-points, further k-points of its own for the field's response): 45 s on 16 vCPUs (AMD EPYC).", "Together these used 1.8 vCPU-hours."]}}